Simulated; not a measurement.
{"formula": "Nb6PtGa", "space_group": "Pm-3", "property": "magnetic moments under pressure", "method": {"name": "r²SCAN, from cells of slightly less and more volume with the shape and atoms relaxed, at 0 K", "program": "dft", "known_error": "In our tests of r²SCAN on three strongly magnetic metals, the net moment's fall with pressure was within 12% of the measured one in two of them, but three times too small in YFe₂, and in 29 crystals whose d ln m/d ln V was 1 or more, another meta-GGA found no magnetic order in half, and typically differed by a factor of two in the rest."}, "notes": ["The values leave out spin–orbit coupling."], "caution": "The crystal's structure or ground state is in some doubt; see the notes after the results.", "values": {"log_moment_slope_with_log_volume": -0.38, "hydrostatic_bulk_modulus_GPa": 194}, "structure": {"cell": {"a": 5.167}, "sites": [["Nb", "6f", 0.2468, 0, 0.5], ["Pt", "1a", 0, 0, 0], ["Ga", "1b", 0.5, 0.5, 0.5]], "relaxed_in": "r²SCAN", "starting_structure": "a guess, made by putting other elements into a structure that a learned potential had relaxed, and scaling its cell"}, "ground_state": {"method": "r²SCAN", "program": "dft", "energy_above_hull_meV_per_atom": 33, "magnetic_order": "ferromagnetic", "kind_of_order_is_decided_in_this_method": false}, "notes_on_the_results": {"notes": ["With 2% less and more volume (steps of 0.02 in ln V), and the shape and atoms relaxed, in the same magnetic order, the pressure changes by +4.03 and −3.72 GPa, which is a bulk modulus of 194 GPa.", "The integral of the spin density's size, which is 0.13 μB per atom, changes by +0.57% when squeezed and by −0.93% when stretched, so d ln m/d ln V is −0.38. The net moment changes by +0.007 and −0.012 μB per formula unit.", "The remaining notes are on the crystal's structure and ground state.", "The magnetic order is undecided, since the lowest states are too close to rank with confidence. DFT often gives a metal weak moments that the real one lacks, so this one's may not be real."]}, "run_times": {"this_property": ["r²SCAN relaxation in a fixed cell, 3 runs (8 atoms, 686 k-points, spin-polarised, 3 steps): 12 to 21 s each on 16 vCPUs, summing to 51 s."]}}